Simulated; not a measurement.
{"formula": "CsAgScTe3", "space_group": "P2_1/m", "property": "orbital make-up of the electronic states", "method": {"name": "r²SCAN+rVV10, with Löwdin's projections of the states", "program": "our DFT code", "known_error": "In our tests on 61 crystals, our DFT code and VASP agreed within 0.05 eV on a centre and 1 point on a share nine times in ten, but another choice of orbitals often changes a share by 10 to 60% of itself, and typically moves a centre by 0.1 eV, or by 0.3 for an early metal's d and 0.7 for a metal's p."}, "notes": ["Our DFT code projects the states on free atoms' orbitals, made orthogonal by Löwdin's method, and our own script averages over energy, so counts and shares are approximate.", "A shell's centre is the mean energy of the middle 80% of its filled states, over all its element's atoms, and its marks are the means around their 10% and 90% points. Its count includes its share of the bonds, so a formally empty shell has one too.", "Energies are from the Fermi level, and states are counted down to −12 eV, or −17 for Cs 5p, Sc 3d, Te 5s and Te 5p. A shell may have gaps between its marks, so its centre is a mean and needn't be a level. Weight in a distant band can pull a mark far out, and the centre too.", "Densities of states are of both spins, and are converged to about 5%, except beside narrow peaks and in dips. Those at the Fermi level are averaged over about 0.1 eV, so beside a steep edge they take in its tail.", "The empty d shell of Cs isn't projected on, though those of Ca, Sr and Ba are. So the other atoms' figures take in part of that weight, and can read up to about a fifth higher than they would beside one of those three.", "The rest of the states lies in shells that aren't named, such as most elements' outer s, or in no orbital, as between the atoms. Most metals' empty p shells aren't projected on, so their neighbours' counts and shares take in part of that weight.", "The d shell of Sc is wide enough to take in part of the neighbours' states, so its weight in the filled states and at the Fermi level can be too high.", "These states are calculated without spin–orbit coupling, which would split Cs 5p and Te 5p."], "structure": {"cell": {"a": 9.95, "b": 4.164, "c": 10.914, "beta": 115.24}, "sites": [["Cs", "2e", 0.2225, 0.25, 0.2581], ["Ag", "2e", 0.0713, 0.25, 0.6009], ["Sc", "2e", 0.6754, 0.25, 0.1457], ["Te", "2e", 0.1306, 0.25, 0.8733], ["Te", "2e", 0.5311, 0.25, 0.8498], ["Te", "2e", 0.7584, 0.25, 0.4371]], "relaxed_in": "r²SCAN+rVV10", "starting_structure": "a calculated one from the Alexandria database"}, "values": {"filled_shells": {"Cs 5p": {"electrons_per_atom": 6.0, "centre_eV": -8.51, "lower_mark_eV": -8.9, "upper_mark_eV": -8.3}, "Ag 4d": {"electrons_per_atom": 9.8, "centre_eV": -4.08, "lower_mark_eV": -4.7, "upper_mark_eV": -2.5}, "Sc 3d": {"electrons_per_atom": 1.7, "centre_eV": -1.74, "lower_mark_eV": null, "upper_mark_eV": -0.6}, "Te 5s": {"electrons_per_atom": 1.8, "centre_eV": -10.48, "lower_mark_eV": -11.1, "upper_mark_eV": -8.3}, "Te 5p": {"electrons_per_atom": 4.7, "centre_eV": -1.78, "lower_mark_eV": -3.9, "upper_mark_eV": -0.5}}, "states_at_the_fermi_level_per_eV_per_atom": 0.29, "mean_states_per_eV_per_atom_in_ranges_from_the_fermi_level": {"−1.5 to 0 eV": 0.97, "−0.3 to 0 eV": 0.43, "0 to 0.3 eV": 0.22, "0 to 1.5 eV": 0.11}, "shares_at_the_fermi_level_percent": {"Te 5p": 81, "Ag 4d": 7, "Sc 3d": 7, "Te 5s": 1, "the rest": 4}, "states_at_the_fermi_level_per_eV_per_atom_of_its_element": {"Ag 4d": 0.12, "Sc 3d": 0.12, "Te 5s": 0.005, "Te 5p": 0.47}}, "ground_state": {"method": "r²SCAN+rVV10", "program": "our DFT code", "energy_above_hull_meV_per_atom": 34, "magnetic_order": "none"}, "notes_on_the_results": {"notes": ["Part of Sc 3d lies far down, among the s bands, which pull its lower mark down to −6.5 eV, so that isn't given as a value.", "Within 1.5 eV of the Fermi level the density of states, per eV and atom and averaged over about 0.1 eV, is highest (1.44) at −1.35 eV. It stays above half of that from −1.73 to −0.28 eV, which reaches beyond those 1.5 eV. Unaveraged, it is under 0.002, as in a gap or a very light band, from about +0.93 to +1.68 eV."]}, "run_times": {"this_property": ["Our DFT code, r²SCAN+rVV10 single point with density of states (12 atoms, 144 k-points, 896-point k-mesh for the density of states): 2.3 min on 16 vCPUs (Intel Xeon)."]}}